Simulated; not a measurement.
{"material": "amorphous Mg₀.₈Si₀.₂O₁.₂ on monolayer MoSe₂", "family": "amorphous insulators on monolayer channels", "design": {"channel": "MoSe2", "host": "Mg", "guest": "Si", "share": 0.2, "nitrogen": 0}, "what": "one cell of amorphous Mg₀.₈Si₀.₂O₁.₂", "formula": "Mg48O72Si12", "method": "Quenched from the melt with the learned potential PET-MAD, which also gave the vibrations, and relaxed with its cell in r²SCAN (our DFT code). The gap with vibrations is from one snapshot, so its difference from the gap at rest is noisy. A gap is at Γ. It passes over one filled level for every 20 anions, and up to as many empty ones that are spread over fewer than ten atoms. The optical permittivity is from r²SCAN in VASP.", "check_against_measurements": {"summary": "This method failed its check, against 20 barriers for holes by photoemission on MoS₂ and WS₂ of one or more layers. A change of insulator was 1.31 eV off (root mean square), where 0.5 was allowed and predicting no change gives 1.28. The values were 1.0 eV off, and the worst, one each of TiO₂ and ZnO, 2.5 eV. Three changes of channel on silica were 0.95 eV off, against 0.57. Six conduction edges by internal photoemission were from 0.4 eV too low to 1.4 eV too high. These figures are from before hydrogen was tethered to the anions in the melt. The channel's gap, which the barrier for electrons subtracts, is unchecked, as are the density, the permittivity and the bonds.", "properties": {}}, "caveats": ["By our own rule, a cell is partly crystallised if its cations' strongest Bragg peak is over half a perfect crystal's. Glassy ones have 0.15 to 0.4 of it, and some lie between.", "The hybrid's gaps of these glasses can miss those of real films by about 2 eV either way. Silica's is 9.9 eV against a measured 8.9 (Afanas'ev and Stesmans, 2000)."], "quench_ps": 14.4, "partly_crystallised": false, "density_g_cm3": 2.842, "optical_permittivity_zz": 2.682, "gap_ev": {"r2scan": 3.921, "hse06": 4.93, "dielectric_dependent_pbe0": 6.843, "dielectric_dependent_pbe0_with_vibrations": 6.678}, "cations": {"Mg": {"anions_around": 4.688, "median_bond_angstrom": 2.029}, "Si": {"anions_around": 4.0, "median_bond_angstrom": 1.632}}, "largest_force_left_ev_angstrom": 0.017, "structure_from_learned_potential": {"lattice_angstrom": [[11.581, 0.0, 0.0], [0.0, 11.581, 0.0], [0.0, 0.0, 11.581]], "sites_fractional": [["Mg", 0.8349, 0.1946, 0.5763], ["Mg", 0.1452, 0.5188, 0.333], ["O", 0.0626, 0.2362, 0.0894], ["O", 0.0375, 0.9089, 0.4036], ["O", 0.2953, 0.5255, 0.8796], ["O", 0.4994, 0.075, 0.6507], ["Si", 0.0886, 0.2054, 0.586], ["Mg", 0.257, 0.5574, 0.0527], ["Mg", 0.0256, 0.6476, 0.1094], ["O", 0.2442, 0.7597, 0.5857], ["O", 0.4917, 0.6487, 0.9706], ["Mg", 0.2589, 0.7525, 0.4163], ["O", 0.8488, 0.834, 0.6451], ["Mg", 0.9599, 0.8396, 0.7745], ["O", 0.0072, 0.4177, 0.3277], ["O", 0.2828, 0.4945, 0.4353], ["Mg", 0.9098, 0.8602, 0.0776], ["O", 0.9498, 0.0931, 0.2879], ["Mg", 0.4742, 0.7709, 0.2686], ["O", 0.268, 0.9633, 0.1042], ["O", 0.669, 0.0216, 0.8382], ["O", 0.7535, 0.5377, 0.0207], ["O", 0.059, 0.0987, 0.495], ["Mg", 0.4885, 0.408, 0.6964], ["O", 0.3842, 0.9651, 0.457], ["O", 0.8957, 0.7223, 0.1815], ["O", 0.568, 0.5037, 0.8021], ["Mg", 0.9968, 0.7637, 0.322], ["Mg", 0.6699, 0.9889, 0.1846], ["O", 0.0876, 0.8195, 0.1677], ["Si", 0.7589, 0.4054, 0.0707], ["Si", 0.9593, 0.0682, 0.9105], ["Mg", 0.4976, 0.0192, 0.8181], ["O", 0.7332, 0.1448, 0.1966], ["O", 0.2481, 0.7692, 0.8058], ["Mg", 0.8618, 0.6474, 0.9269], ["Si", 0.349, 0.3293, 0.1662], ["Mg", 0.7162, 0.4619, 0.8542], ["Mg", 0.7525, 0.7737, 0.253], ["Si", 0.0542, 0.0409, 0.3605], ["O", 0.8357, 0.2736, 0.4315], ["O", 0.0973, 0.911, 0.6898], ["Mg", 0.3291, 0.9839, 0.2993], ["Mg", 0.7717, 0.9885, 0.7028], ["O", 0.3811, 0.4475, 0.0988], ["Mg", 0.047, 0.2721, 0.9265], ["Mg", 0.1727, 0.1114, 0.0776], ["Mg", 0.5733, 0.6701, 0.8186], ["O", 0.4697, 0.3153, 0.9022], ["Mg", 0.3803, 0.7668, 0.9232], ["O", 0.2534, 0.7359, 0.0385], ["Mg", 0.0625, 0.3818, 0.1723], ["O", 0.6072, 0.1366, 0.4574], ["O", 0.8784, 0.3618, 0.1297], ["Mg", 0.277, 0.3685, 0.5538], ["O", 0.7043, 0.1802, 0.6804], ["O", 0.8408, 0.732, 0.4068], ["O", 0.0184, 0.679, 0.7284], ["O", 0.1797, 0.0773, 0.3031], ["O", 0.4752, 0.7462, 0.7033], ["O", 0.1127, 0.6691, 0.4069], ["Mg", 0.56, 0.9761, 0.4042], ["O", 0.425, 0.679, 0.4105], ["Mg", 0.7888, 0.1072, 0.365], ["Mg", 0.5617, 0.6902, 0.5613], ["Mg", 0.3348, 0.6443, 0.6853], ["Mg", 0.8407, 0.3794, 0.299], ["Mg", 0.439, 0.9853, 0.0695], ["O", 0.4438, 0.5443, 0.5853], ["O", 0.9123, 0.999, 0.8005], ["Si", 0.5895, 0.1715, 0.5958], ["Mg", 0.6194, 0.5222, 0.2757], ["O", 0.1259, 0.313, 0.502], ["O", 0.4877, 0.8956, 0.9379], ["O", 0.7246, 0.8626, 0.091], ["O", 0.3161, 0.9547, 0.6957], ["O", 0.3413, 0.2331, 0.4657], ["Si", 0.2218, 0.8495, 0.6918], ["Mg", 0.2224, 0.0715, 0.7928], ["O", 0.9672, 0.7913, 0.9355], ["O", 0.1377, 0.5404, 0.1664], ["O", 0.1981, 0.1599, 0.6565], ["Si", 0.234, 0.4442, 0.7809], ["Mg", 0.2085, 0.2377, 0.3654], ["Mg", 0.3397, 0.0964, 0.5654], ["Si", 0.4131, 0.5415, 0.4462], ["O", 0.3157, 0.2296, 0.0614], ["O", 0.8457, 0.5345, 0.7909], ["O", 0.3263, 0.3643, 0.7149], ["Si", 0.4193, 0.2045, 0.9627], ["Mg", 0.0881, 0.6354, 0.5756], ["O", 0.9246, 0.5515, 0.5334], ["O", 0.5945, 0.8531, 0.5197], ["Mg", 0.0092, 0.5144, 0.7992], ["O", 0.7117, 0.7303, 0.8884], ["Mg", 0.9644, 0.3819, 0.4863], ["O", 0.7204, 0.9346, 0.3347], ["O", 0.2317, 0.3393, 0.2397], ["Mg", 0.6657, 0.8859, 0.9349], ["Si", 0.222, 0.8307, 0.1395], ["O", 0.1178, 0.3817, 0.8267], ["O", 0.6649, 0.3935, 0.1757], ["O", 0.9344, 0.0218, 0.0401], ["Mg", 0.1092, 0.7082, 0.8863], ["O", 0.7153, 0.3269, 0.9605], ["Mg", 0.4588, 0.4811, 0.941], ["O", 0.3626, 0.1072, 0.88], ["Mg", 0.9791, 0.9483, 0.5652], ["Mg", 0.4542, 0.8938, 0.603], ["O", 0.1012, 0.0974, 0.9054], ["O", 0.7666, 0.5193, 0.3586], ["Mg", 0.6002, 0.2366, 0.1509], ["Si", 0.8119, 0.6027, 0.4593], ["O", 0.3001, 0.8106, 0.2585], ["O", 0.7161, 0.6257, 0.561], ["O", 0.52, 0.1343, 0.0359], ["O", 0.4954, 0.9504, 0.2317], ["O", 0.6081, 0.6815, 0.2197], ["O", 0.0296, 0.5756, 0.9564], ["O", 0.504, 0.4605, 0.3797], ["O", 0.8279, 0.0296, 0.5374], ["Mg", 0.7298, 0.1823, 0.864], ["Mg", 0.8474, 0.6561, 0.6733], ["O", 0.455, 0.2691, 0.237], ["Mg", 0.6422, 0.6788, 0.0497], ["Mg", 0.7628, 0.866, 0.4912], ["O", 0.1917, 0.5321, 0.6761], ["O", 0.9734, 0.2531, 0.6448], ["Mg", 0.4922, 0.2862, 0.409], ["O", 0.8968, 0.195, 0.905], ["Mg", 0.9036, 0.1671, 0.1354], ["O", 0.537, 0.2994, 0.5841]]}, "structure_after_r2scan": {"lattice_angstrom": [[11.471, -0.049, -0.138], [-0.049, 11.612, 0.055], [-0.138, 0.055, 11.652]], "sites_fractional": [["Mg", 0.8346, 0.196, 0.5801], ["Mg", 0.1468, 0.5224, 0.3371], ["O", 0.0565, 0.2362, 0.0894], ["O", 0.0306, 0.9056, 0.4074], ["O", 0.3073, 0.5319, 0.8621], ["O", 0.5003, 0.0716, 0.6435], ["Si", 0.0927, 0.2018, 0.5826], ["Mg", 0.229, 0.5476, 0.0361], ["Mg", 0.0282, 0.6543, 0.1095], ["O", 0.2432, 0.7596, 0.5922], ["O", 0.4998, 0.6484, 0.9723], ["Mg", 0.2649, 0.7655, 0.4227], ["O", 0.8501, 0.833, 0.6445], ["Mg", 0.9594, 0.8408, 0.7783], ["O", 0.0093, 0.4169, 0.3321], ["O", 0.2848, 0.4827, 0.4382], ["Mg", 0.9085, 0.8619, 0.0787], ["O", 0.9455, 0.0915, 0.2903], ["Mg", 0.4726, 0.7687, 0.2701], ["O", 0.265, 0.9658, 0.1047], ["O", 0.6625, 0.0223, 0.8334], ["O", 0.76, 0.5401, 0.0185], ["O", 0.0589, 0.0936, 0.4959], ["Mg", 0.492, 0.4112, 0.6949], ["O", 0.3756, 0.9476, 0.4563], ["O", 0.8929, 0.7216, 0.181], ["O", 0.5741, 0.5042, 0.8031], ["Mg", 0.9983, 0.7609, 0.3233], ["Mg", 0.6675, 0.9913, 0.1871], ["O", 0.0852, 0.8231, 0.168], ["Si", 0.7586, 0.4089, 0.0712], ["Si", 0.954, 0.0702, 0.9088], ["Mg", 0.4866, 0.0144, 0.8128], ["O", 0.7302, 0.1479, 0.1985], ["O", 0.255, 0.7715, 0.8104], ["Mg", 0.8618, 0.6507, 0.9248], ["Si", 0.3431, 0.3296, 0.158], ["Mg", 0.724, 0.4607, 0.853], ["Mg", 0.7525, 0.7767, 0.2552], ["Si", 0.0506, 0.0364, 0.3627], ["O", 0.8369, 0.2733, 0.4342], ["O", 0.1031, 0.9172, 0.6989], ["Mg", 0.3277, 0.9836, 0.2976], ["Mg", 0.7658, 0.9839, 0.7017], ["O", 0.3645, 0.4481, 0.0876], ["Mg", 0.0454, 0.2726, 0.9258], ["Mg", 0.1681, 0.1126, 0.0778], ["Mg", 0.5778, 0.6696, 0.8218], ["O", 0.4686, 0.3169, 0.906], ["Mg", 0.3838, 0.7629, 0.932], ["O", 0.2493, 0.7396, 0.0386], ["Mg", 0.0595, 0.382, 0.1761], ["O", 0.6054, 0.1392, 0.4554], ["O", 0.877, 0.3642, 0.1349], ["Mg", 0.2909, 0.3468, 0.5474], ["O", 0.7001, 0.1895, 0.6785], ["O", 0.8406, 0.7305, 0.4071], ["O", 0.0226, 0.6883, 0.7305], ["O", 0.1752, 0.0709, 0.3036], ["O", 0.48, 0.7453, 0.704], ["O", 0.1193, 0.6725, 0.4091], ["Mg", 0.5605, 0.9747, 0.4054], ["O", 0.4228, 0.6768, 0.411], ["Mg", 0.787, 0.1098, 0.3686], ["Mg", 0.5633, 0.6877, 0.5641], ["Mg", 0.3362, 0.641, 0.6947], ["Mg", 0.8419, 0.3799, 0.3029], ["Mg", 0.4362, 0.9866, 0.0703], ["O", 0.446, 0.5465, 0.5871], ["O", 0.9074, 0.9963, 0.8017], ["Si", 0.5848, 0.1744, 0.5919], ["Mg", 0.617, 0.5228, 0.2762], ["O", 0.1313, 0.306, 0.4973], ["O", 0.4849, 0.8971, 0.942], ["O", 0.7215, 0.8654, 0.0943], ["O", 0.324, 0.9531, 0.6977], ["O", 0.3429, 0.2149, 0.4526], ["Si", 0.2262, 0.8497, 0.6965], ["Mg", 0.2156, 0.0681, 0.7908], ["O", 0.9693, 0.7889, 0.9409], ["O", 0.1333, 0.5416, 0.172], ["O", 0.2053, 0.1572, 0.6527], ["Si", 0.2373, 0.4426, 0.7747], ["Mg", 0.2043, 0.2337, 0.3586], ["Mg", 0.3374, 0.0841, 0.5604], ["Si", 0.4129, 0.5395, 0.4488], ["O", 0.3113, 0.2267, 0.0564], ["O", 0.8561, 0.537, 0.7955], ["O", 0.3277, 0.3649, 0.7086], ["Si", 0.4164, 0.2037, 0.9606], ["Mg", 0.0907, 0.6415, 0.576], ["O", 0.9286, 0.5529, 0.5349], ["O", 0.5967, 0.8513, 0.5205], ["Mg", 0.0249, 0.5239, 0.7981], ["O", 0.7161, 0.7384, 0.8898], ["Mg", 0.9706, 0.3816, 0.4897], ["O", 0.7202, 0.9354, 0.3365], ["O", 0.2283, 0.3334, 0.2334], ["Mg", 0.6628, 0.891, 0.9369], ["Si", 0.2205, 0.8325, 0.1395], ["O", 0.1267, 0.3814, 0.8346], ["O", 0.6605, 0.4001, 0.1701], ["O", 0.9259, 0.0246, 0.0375], ["Mg", 0.1169, 0.7205, 0.8922], ["O", 0.7173, 0.3281, 0.962], ["Mg", 0.4598, 0.4828, 0.9429], ["O", 0.3596, 0.1084, 0.8755], ["Mg", 0.9782, 0.9488, 0.5704], ["Mg", 0.4575, 0.8884, 0.6032], ["O", 0.0977, 0.097, 0.9065], ["O", 0.7662, 0.5174, 0.361], ["Mg", 0.5988, 0.2405, 0.1457], ["Si", 0.8128, 0.6014, 0.4603], ["O", 0.2999, 0.8105, 0.2575], ["O", 0.7187, 0.6233, 0.5611], ["O", 0.5177, 0.1338, 0.036], ["O", 0.4937, 0.9526, 0.2342], ["O", 0.6076, 0.6828, 0.2215], ["O", 0.0614, 0.5778, 0.9575], ["O", 0.5048, 0.4615, 0.3823], ["O", 0.8252, 0.0313, 0.5418], ["Mg", 0.7228, 0.1837, 0.8595], ["Mg", 0.8529, 0.6555, 0.6727], ["O", 0.4547, 0.2758, 0.2289], ["Mg", 0.6489, 0.6839, 0.0538], ["Mg", 0.7647, 0.8648, 0.4907], ["O", 0.1799, 0.5308, 0.6779], ["O", 0.9805, 0.2512, 0.6431], ["Mg", 0.4904, 0.2849, 0.4007], ["O", 0.8933, 0.1963, 0.8947], ["Mg", 0.8997, 0.1664, 0.1383], ["O", 0.5246, 0.2992, 0.5801]]}, "run_times": ["r²SCAN and HSE06 on the channel in our DFT code, 2 runs (3 to 12 atoms): 10 to 58 s each on 16 vCPUs (AMD EPYC).", "melt, quench and vibrations of the glass with PET-MAD, 6 runs (132 atoms): 2,830 to 3,625 s each on 4 vCPUs (AMD EPYC).", "r²SCAN relaxation of the glass in our DFT code, 6 runs (132 atoms): 139 to 285 s each on 16 vCPUs (AMD EPYC, Intel Xeon).", "levels of the glass in our DFT code, once with HSE06 and twice with dielectric-dependent PBE0, 6 runs (132 atoms): 309 to 537 s each on 16 vCPUs (AMD EPYC, Intel Xeon).", "melt and quench of the film with PET-MAD, 16 runs (166 atoms): 2,121 to 3,254 s each on 4 vCPUs (AMD EPYC).", "relaxation of the sheet on the film with PET-MAD and D3, 16 runs (202 atoms): 334 to 892 s each on 4 vCPUs (AMD EPYC, Intel Xeon).", "r²SCAN+rVV10 relaxation of the stack in our DFT code, 16 runs (202 atoms): 70 to 158 s each on 16 vCPUs (AMD EPYC, Intel Xeon)."]}